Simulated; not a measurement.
{"property": "adsorption energy", "adsorbate": "pyrrolidine", "adsorbate_name": "pyrrolidine", "adsorbate_formula": "C4H9N", "surface": "bare Cu(111)", "series": ["Adsorption of the secondary amines on bare Cu(111), changing the alkyl groups", "Adsorption of pyrrolidine on the metals, nitrides and oxides that meet in selective deposition, changing the surface"], "definition": "The energy of the slab with one adsorbate, less those of the relaxed clean slab and the free adsorbate, so that a negative one means binding. It has no zero-point, thermal or spin–orbit term.", "method": "Plane-wave PAW DFT, with a dipole correction and Gaussian smearing of 0.2 eV, extrapolated to none. r²SCAN+rVV10 relaxed the slabs at a cutoff of 570 eV with a shifted 2×2 mesh, and their energies are single points with a shifted 4×4 mesh. rev-vdW-DF2 and vdW-DF2 each relaxed the lowest structure and its references again, with no search of its own (so a looser form may be lower in it) and with the slab scaled to its own lattice, at 510 eV (570 for vdW-DF2). The free adsorbate is in a box, at Γ with 0.01 eV of smearing, relaxed from a conformer that the learned potential OrbMol chose. The DFT code's cutoffs are the middle of a smooth edge, and its single points have its search for lower electronic states. The slab's runs have no spin.", "slab": "The slab was cut from the bulk crystal, with 4 atomic layers. The lowest 2 are held at the bulk's places. Its cell has 64 Cu, and one adsorbate on one side, which is 1.14 per nm².", "search": "The learned potential PET-MAD with D3 and another learned potential proposed poses from 240 starts and 48 further moves. DFT took a few steps in 9 trials, and went on to relax 4. The search was for the whole molecule, and didn't look for its reactions, whose products may lie much lower. Starts were put in contact, so a barrier may lie between the gas and a structure here.", "known_errors": "Against 16 measured energies of NH₃ and small organic molecules on Cu, Ag, Au and Pt, r²SCAN+rVV10 failed our check. It missed them by 0.22 eV on average (31% of their mean), always binding too strongly, and changes between like cases by 0.22 eV (42%). The other methods' errors in the energies were 11% in rev-vdW-DF2, 34% in vdW-DF2 and 55% in RPBE (4 cases). Against the RPA on its own structures, on Cu, Ru, Mo and TiN, r²SCAN+rVV10 bound molecules more strongly by 0.42 eV on average (44%, in 38 cases), and atoms and radicals by 0.45 eV (12%, in 17). rev-vdW-DF2 did so by 21% and 13%. In 70 random cases, two searches that were at least as thorough as this one differed by over 0.05 eV in five (by up to 1.2 eV, or about 50%), and in a sixth only one of them found a minimum with the molecule whole. So a lower structure is missed in a few per cent or more. In 25 cases, 1.3 to 2 times the area moved the energy by 0.02 eV on average (1%), and 0.19 at most. On ten metallic faces two more held layers moved CO's and O's energies by 0.06 eV on average (2%), and by 0.13 at most.", "adsorption_energy_eV": {"r²SCAN+rVV10": -1.24, "rev-vdW-DF2": -1.04, "vdW-DF2": -0.78}, "agreement": "The 3 functionals agree on the sign. They span 0.46 eV, or 37% of r²SCAN+rVV10's value.", "log10_of_the_desorption_rate_per_s": {"about": "Only an estimate, which takes the binding energy for the barrier. Its prefactor of 1e16 per second is assumed, and could be off by two or three powers of ten. Each 0.1 eV of error in the energy is about another, and r²SCAN+rVV10 mostly binds too strongly, so the true rate is probably higher, and may lie outside the range. A reaction may come first.", "150 °C": {"r²SCAN+rVV10": 1, "range_over_the_functionals": [1, 7]}, "300 °C": {"r²SCAN+rVV10": 5, "range_over_the_functionals": [5, 9]}}, "in_r²SCAN+rVV10": {"geometry": {"about": "A bond here is a distance within 0.4 Å of the sum of two covalent radii, or 0.3 Å with H.", "binding": "Its N is bonded to 1 Cu of the surface.", "bonds_to_the_surface": {"adsorbate N (which had bonds to 2 C and 1 H) to surface Cu": {"ang": [2.12], "bond_index_ICOBI": [0.2]}}, "height_of_its_lowest_N_over_the_outermost_Cu_ang": 2.29, "its_most_changed_bonds_free_and_adsorbed_ang": {"C–N": [[1.465, 1.485], [1.465, 1.485]], "C–C": [[1.545, 1.527], [1.545, 1.527], [1.548, 1.546]]}, "angles_free_and_adsorbed_deg": {"at its bonded N": [[103.3, 108.4, 108.4], [103.0, 110.1, 110.2]]}, "largest_move_in_the_slab_but_for_H_ang": {"Cu": 0.19}, "shortest_distance_to_its_periodic_images_ang": 5.91}, "parts_of_the_energy_eV": {"straining_the_slab": 0.1, "straining_the_adsorbate": 0.03, "between_its_periodic_images_without_the_slab": 0.0, "joining_the_two_in_those_shapes": -1.37}, "rVV10's_term_within_the_whole_eV": -0.44, "bader_charges_e": {"net_on_the_adsorbate's_atoms": 0.05, "at_its_closest_bonds_before_and_after": {"adsorbate N (which had bonds to 2 C and 1 H)": [-1.0, -1.03], "surface Cu": [-0.03, 0.17]}}, "dipole_of_the_free_adsorbate_debye": 1.29, "work_function_clean_and_covered_eV": [4.93, 3.63], "d_band_centre_of_the_clean_site_from_the_fermi_level_eV": {"Cu": -2.6}, "other_relaxed_structures": [{"binding": "Its N is bonded to 1 Cu of the surface.", "closest_bonds": ["adsorbate N (which had bonds to 2 C and 1 H) to surface Cu, 2.07 Å"], "energy_from_the_same_zero_eV": -1.19}, {"binding": "Its H is near enough to the surface's Cu for a long or partial bond.", "closest_bonds": ["adsorbate H (which had bonds to 1 C) to surface Cu, 2.00 Å"], "energy_from_the_same_zero_eV": -0.71}], "structure": {"about": "In Å, from the slab's nearest atom, with z along the outward normal.", "cell_ang": [[10.07, 0.0, 0.0], [-5.035, 8.721, 0.0], [0.0, 0.0, 27.0]], "adsorbate": ["C 0.83 -1.76 3.06", "C -0.71 -1.81 3.07", "C -1.16 -0.37 2.84", "N -0.01 0.23 2.10", "C 1.17 -0.29 2.84", "H 1.23 -2.36 2.23", "H 1.28 -2.13 3.98", "H -1.08 -2.45 2.25", "H -1.12 -2.21 3.99", "H -1.29 0.16 3.80", "H -2.08 -0.27 2.26", "H -0.05 1.25 2.17", "H 2.08 -0.12 2.26", "H 1.26 0.24 3.80"], "nearest_atoms_of_the_slab": ["Cu 0.00 0.00 0.00", "Cu 1.27 -2.20 -0.21", "Cu -1.27 -2.20 -0.21", "Cu 2.54 0.00 -0.21", "Cu -2.54 0.00 -0.21", "Cu -1.27 2.21 -0.22", "Cu 1.27 2.21 -0.22", "Cu 0.00 -4.36 -0.20", "Cu 2.52 -4.36 -0.19", "Cu -2.52 -4.36 -0.18", "Cu 3.78 -2.18 -0.19", "Cu -3.78 -2.18 -0.19", "Cu 3.78 2.19 -0.19", "Cu 5.04 0.01 -0.19", "Cu -3.78 2.19 -0.19"]}}, "as_the_other_functionals_relaxed_it": {"rev-vdW-DF2": {"lattice_longer_by_percent": 1.3, "bond_from_its_N_to_Cu_ang": 2.14}, "vdW-DF2": {"lattice_longer_by_percent": 5.4, "bond_from_its_N_to_Cu_ang": 2.27}}, "orbital_levels_from_the_vacuum_eV": {"about": "An empty level within 1.2 eV of the vacuum is left out.", "r²SCAN+rVV10": {"free_adsorbate": {"highest_filled": -5.47}}}, "runs_below": "They are those on the slab with its adsorbate, and any that ran out of memory. The references' had like inputs, and are left out with their warnings. The first steps were stopped after six on purpose, which the DFT code can call a failure.", "run_times": ["relaxations with a learned potential, and not DFT (78 atoms): 25 s on one shared H100.", "search for poses with the learned potential PET-MAD-S 1.6.0 and D3 (78 atoms): 1,258 s on 16 vCPUs (AMD EPYC).", "r²SCAN+rVV10 first steps from several poses in the DFT code, 3 runs (78 atoms): 182 to 1,616 s each on 8 vCPUs (AMD EPYC).", "r²SCAN+rVV10 relaxation, 4 runs (78 atoms): 104 to 1,401 s each on 8 vCPUs (AMD EPYC).", "r²SCAN+rVV10 single point, 3 runs (78 atoms): 355 to 637 s each on 16 vCPUs (AMD EPYC, Intel Xeon).", "rev-vdW-DF2 relaxation (78 atoms): 433 s on 8 vCPUs (Intel Xeon).", "rev-vdW-DF2 single point (78 atoms): 56 s on 16 vCPUs (AMD EPYC).", "vdW-DF2 relaxation (78 atoms): 582 s on 8 vCPUs (AMD EPYC).", "vdW-DF2 single point (78 atoms): 103 s on 16 vCPUs (AMD EPYC)."]}